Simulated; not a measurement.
{"formula": "Mg2Al3VS8", "space_group": "R-3m", "property": "Bader charges", "method": {"name": "r²SCAN, with Bader's analysis of the density", "program": "our DFT code", "known_error": "In our tests on over 100 crystals, our DFT code's and VASP's mean charges of an element differed by 0.01 e in the median, and by about 0.3 e at most, in perchlorates, where our DFT code's match a calculation with all the electrons."}, "notes": ["Sites are numbered by element in the order of the structure's list, and are given only where an element's atoms differ by 0.05 e or more.", "A Bader charge is not an oxidation state: in a salt it's usually smaller, and in an alloy it also counts how the atoms share the space.", "Our own script averages the atoms' charges, and gives any maximum of the density on a bond between two like atoms of a non-metal or metalloid to those atoms.", "The remaining notes are on the crystal's structure and ground state.", "r²SCAN can choose the wrong magnetic order, or give one to a crystal that really has none."], "caution": "The crystal's structure or ground state is in some doubt; see the notes after the results.", "values": {"mean_charges_e": {"Mg": 1.68, "Al": 2.37, "V": 1.59, "S": -1.51}, "charges_of_unlike_sites_e": {"S1": -1.6, "S2": -1.48}, "mean_basin_volumes_Å3": {"Mg": 6.3, "Al": 4.7, "V": 9.9, "S": 28.7}}, "structure": {"cell": {"a": 7.201, "c": 17.758}, "sites": [["Mg", "6c", 0, 0, 0.3744], ["Al", "9d", 0.5, 0, 0.5], ["V", "3a", 0, 0, 0], ["S", "6c", 0, 0, 0.2379], ["S", "18h", 0.1517, 0.8483, 0.0884]], "relaxed_in": "r²SCAN", "starting_structure": "a calculated one from the Materials Project"}, "ground_state": {"method": "r²SCAN", "program": "our DFT code", "energy_above_hull_meV_per_atom": 33, "magnetic_order": "antiferromagnetic"}, "notes_on_the_results": {"notes": ["The remaining notes are on the crystal's structure and ground state.", "In its magnetic order, a distortion strains the crystal by up to 0.5% and shifts atoms by up to 0.02 Å, which is averaged out in the structure that is given.", "Without a U, the gap in r²SCAN of a compound with moments on an open d shell can be several times too narrow."]}, "run_times": {"this_property": ["Our DFT code, r²SCAN single point with Bader charges (28 atoms, 72 k-points, spin-polarised): 77 s on 16 vCPUs (AMD EPYC)."]}}